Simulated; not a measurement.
{"material": "amorphous La₅₈Al₄₂ oxide", "nominal_atomic_percent": {"Al": 16.8, "La": 23.2, "O": 60.0}, "how_its_cells_were_made": "The learned potential PET-MAD-S 1.6 cooled 6 melts of about 100 atoms (starting temperature 3500 to 4300 K) at 78 to 95 K/ps, with its pressure corrected to DFT's, to 45% of their starting temperature, and then to 300 K in a few ps. VASP, in r²SCAN+rVV10 without spin, then relaxed each glass's atoms and volume at 0 K. Springs kept the hot anions from pairing. So fast a quench leaves more disorder than a real glass has, and the composition may really crystallise or unmix.", "cell": "Number 5 of 6. One cell's values scatter about the glass's.", "atoms_in_the_cell": {"Al": 17, "La": 23, "O": 60}, "structure": {"method": "A learned potential's quench, last relaxed in r²SCAN+rVV10 by our DFT code.", "cubic_cell_side_angstrom": 11.422, "positions_angstrom": {"Al": [[0.39, 10.71, 8.19], [10.31, 2.79, 5.31], [1.58, 3.27, 0.74], [4.66, 8.43, 5.19], [2.5, 10.4, 5.94], [10.37, 5.55, 3.79], [0.89, 8.37, 10.44], [4.1, 3.34, 3.43], [7.14, 9.2, 2.96], [8.25, 10.61, 10.73], [3.7, 7.33, 10.99], [1.53, 4.51, 5.46], [8.68, 1.81, 10.15], [0.55, 6.3, 1.15], [5.85, 6.17, 7.3], [3.75, 1.49, 1.25], [5.94, 1.0, 10.08]], "La": [[9.79, 8.22, 1.8], [6.79, 6.99, 10.78], [2.13, 9.5, 2.53], [6.02, 3.69, 0.69], [7.08, 3.67, 4.42], [0.3, 2.82, 8.33], [8.4, 4.54, 8.18], [7.96, 7.59, 5.49], [8.36, 0.79, 2.51], [5.26, 9.91, 0.59], [5.06, 0.3, 4.09], [3.35, 6.16, 2.66], [5.59, 9.58, 8.2], [1.09, 1.62, 3.49], [10.67, 10.25, 4.93], [2.84, 0.74, 9.65], [2.9, 4.88, 9.35], [11.37, 0.25, 0.31], [9.22, 8.6, 8.37], [4.96, 2.73, 7.21], [9.64, 3.87, 0.69], [8.15, 0.76, 6.94], [0.5, 7.17, 6.77]], "O": [[0.44, 0.62, 9.36], [2.5, 0.09, 4.57], [8.81, 0.22, 9.39], [1.23, 3.56, 10.4], [4.53, 5.74, 11.19], [8.76, 9.61, 3.53], [7.56, 9.17, 9.99], [7.79, 5.01, 11.11], [10.47, 10.99, 7.11], [9.98, 6.28, 7.89], [6.92, 0.14, 11.34], [4.74, 10.93, 10.04], [5.2, 4.65, 2.89], [4.75, 2.55, 4.91], [10.19, 1.27, 4.41], [2.05, 10.91, 7.57], [2.87, 2.92, 2.11], [0.38, 5.73, 4.82], [7.85, 3.14, 2.12], [0.65, 2.97, 5.48], [0.94, 7.56, 2.3], [3.68, 8.08, 1.15], [9.8, 2.71, 6.97], [10.05, 8.36, 6.14], [7.19, 2.97, 6.81], [4.95, 4.92, 8.11], [10.61, 5.56, 2.02], [0.13, 2.66, 1.59], [9.3, 1.53, 0.36], [2.85, 4.37, 4.33], [5.1, 2.03, 2.39], [3.46, 7.97, 4.04], [6.17, 8.62, 4.28], [1.27, 9.2, 5.54], [11.17, 7.26, 11.29], [3.75, 11.22, 1.87], [7.6, 9.7, 7.02], [7.27, 1.16, 4.6], [1.33, 9.73, 0.01], [9.21, 6.85, 3.76], [4.9, 8.23, 10.09], [6.48, 10.73, 2.51], [7.26, 8.24, 1.49], [1.65, 5.02, 7.18], [2.22, 7.22, 10.05], [0.2, 9.05, 8.9], [7.14, 6.83, 8.38], [2.13, 1.42, 0.38], [7.05, 2.45, 9.99], [4.65, 1.91, 11.1], [9.73, 3.15, 9.66], [0.2, 10.93, 2.64], [9.47, 10.13, 0.46], [5.91, 0.73, 8.21], [2.92, 2.64, 8.39], [1.79, 5.11, 1.02], [6.89, 5.54, 6.0], [5.04, 7.57, 6.66], [4.25, 10.0, 5.94], [9.57, 4.09, 4.42]]}}, "density": {"method": "The volume that VASP's r²SCAN+rVV10 gave after the learned potential's quench.", "known_error": "It was 4% from the measured density (root mean square) in 45 oxide glasses and dense films.", "g_per_cm3": 5.14}, "thermal_conductivity": {"method": "Calculated by the harmonic theory of Allen and Feldman, in r²SCAN+rVV10 without spin, by our plane-wave PAW DFT code. That relaxed the cell's atoms again at its volume, to 0.003 eV/Å, and found its force constants by perturbation theory, at 500 eV and Γ. They were interpolated to 4×4×4 wavevectors, with the long-ranged forces of the Born charges. A mode's diffusivity sums its couplings to the others by the heat flux, and we gave that sum's delta function a Gaussian's standard deviation of 1 meV, which is four spacings of the lower half of the modes. The modes have Bose–Einstein statistics, and the structure is frozen at every temperature. Anharmonicity, the long free paths of sound waves, any electrons' heat and a film's interfaces are left out.", "known_error": "It usually reads low, and it failed its check on films. For about 55 bulk oxide glasses at room temperature, it gave a median 0.8 of the measured value, and 0.65 to 1.1 for eight in ten. About a quarter of those were measured as diffusivities, which we multiplied by our own heat capacities. For 19 oxide and nitride films the median was 0.8 too, but that range was 0.5 to 1.6, and it predicted the changes between one laboratory's films no better than assuming none. In–Zn and In–Ga–Zn oxides read 0.45 to 0.75, and no oxide of Hf or Zr could be checked. Other temperatures are nearly unchecked, and the cold values can be much lower still, as Si₃N₄'s was at 100 K.", "at_300_k_w_per_m_k": 0.741, "along_x_y_and_z_at_300_k_w_per_m_k": [0.764, 0.748, 0.711], "by_temperature_w_per_m_k": {"100 K": 0.376, "150 K": 0.521, "200 K": 0.622, "250 K": 0.692, "300 K": 0.741, "400 K": 0.801, "500 K": 0.834, "600 K": 0.853}}, "dielectric_response": {"method": "Perturbation theory in r²SCAN+rVV10 by our DFT code, on a shifted 2×2×2 mesh, with the ions' part from the harmonic modes at Γ. One soft mode can dominate that part in a cell.", "known_error": "These weren't themselves checked against measurements. In 356 oxide cells both constants were a median 2% above those of a method in VASP, whose static constant erred by about 25% against measured oxides. That one was 1.6 to 1.8 times too high for five of nine films with much La or Zr, and only 0.4 to 0.6 of the four highest measured constants, those of Nb₂O₅, SrTa₂O₆, LaLuO₃ and a bismuth borate.", "electronic_dielectric_constant": 3.65, "static_dielectric_constant": 20.2, "mean_born_charges_e": {"Al": 2.65, "La": 4.0, "O": -2.28}}, "run_times": ["r²SCAN+rVV10 relaxation, perturbation theory with a field and Allen–Feldman sums in our DFT code (100 atoms): 557 s on 16 vCPUs (AMD EPYC)."]}